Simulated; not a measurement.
{"series": "Responses to fields and strains: GaN with 3n Si on cation sites and n cation vacancies, in a cell of 48 formula units, stress-free", "what_changes": "the number n", "about": "These values are gathered from the members' own records, and the series may have further members that aren't given here. A pair of members is compared in the methods that have both. The methods disagree on it if two put it in opposite orders, each by more than any stated margin, and it's otherwise too close to tell if one is within that margin. Signs are counted likewise. A percentage is null where the mean size is within the margin. Agreement between methods doesn't show that they're right.", "quantities": [{"quantity": "the wurtzite phase's static permittivity along c", "methods_and_checks": ["DFT, for one domain at 0 K, from structures that the learned potential PET-MAD proposed. Each functional has its own relaxations. Against measurements, the static permittivity of stress-free cells in r²SCAN+rVV10 had errors of +0 to +1% (2 values) in GaN."], "members": [{"member": "n = 0 (Ga48N48)", "r²SCAN+rVV10": 10.54, "r²SCAN": 10.63, "PBEsol": 11.19, "LDA": 10.7, "HSE06": 10.28}, {"member": "n = 1 (Ga44Si3N48)", "r²SCAN+rVV10": 10.56, "r²SCAN": 10.64, "PBEsol": 11.22, "LDA": 10.75, "HSE06": 10.31}, {"member": "n = 2 (Ga40Si6N48)", "r²SCAN+rVV10": 10.53, "r²SCAN": 10.61, "PBEsol": 11.18, "LDA": 10.74, "HSE06": 10.29}, {"member": "n = 3 (Ga36Si9N48)", "r²SCAN+rVV10": 10.49, "r²SCAN": 10.56, "PBEsol": 11.12, "LDA": 10.71, "HSE06": 10.29}], "agreement": {"margin": 0.05, "all methods": {"on_each_member's_sign": {"agree": 4, "disagree": 0}, "on_each_pair's_order": {"agree": 0, "disagree": 0, "too_close_to_tell": 6}}, "r²SCAN against r²SCAN+rVV10": {"on_each_member's_sign": {"agree": 4, "disagree": 0}, "on_each_pair's_order": {"agree": 1, "disagree": 0, "too_close_to_tell": 5}, "mean_difference": 0.08, "mean_absolute_difference_as_percent_of_the_mean_size": 0.8, "mean_absolute_difference_in_changes_between_members_as_percent_of_their_mean_size": null}, "PBEsol against r²SCAN+rVV10": {"on_each_member's_sign": {"agree": 4, "disagree": 0}, "on_each_pair's_order": {"agree": 1, "disagree": 0, "too_close_to_tell": 5}, "mean_difference": 0.647, "mean_absolute_difference_as_percent_of_the_mean_size": 6.1, "mean_absolute_difference_in_changes_between_members_as_percent_of_their_mean_size": null}, "LDA against r²SCAN+rVV10": {"on_each_member's_sign": {"agree": 4, "disagree": 0}, "on_each_pair's_order": {"agree": 0, "disagree": 0, "too_close_to_tell": 6}, "mean_difference": 0.195, "mean_absolute_difference_as_percent_of_the_mean_size": 1.9, "mean_absolute_difference_in_changes_between_members_as_percent_of_their_mean_size": null}, "HSE06 against r²SCAN+rVV10": {"on_each_member's_sign": {"agree": 4, "disagree": 0}, "on_each_pair's_order": {"agree": 0, "disagree": 0, "too_close_to_tell": 6}, "mean_difference": -0.238, "mean_absolute_difference_as_percent_of_the_mean_size": 2.3, "mean_absolute_difference_in_changes_between_members_as_percent_of_their_mean_size": null}}}, {"quantity": "the wurtzite phase's e33, in C/m²", "methods_and_checks": ["DFT, for one domain at 0 K, from structures that the learned potential PET-MAD proposed. Each functional has its own relaxations. This quantity wasn't checked against measurements in GaN."], "members": [{"member": "n = 0 (Ga48N48)", "r²SCAN+rVV10": 0.79, "r²SCAN": 0.73, "PBEsol": 0.75, "LDA": 0.81, "HSE06": 0.77}, {"member": "n = 1 (Ga44Si3N48)", "r²SCAN+rVV10": 0.81, "r²SCAN": 0.75, "PBEsol": 0.78, "LDA": 0.84, "HSE06": 0.79}, {"member": "n = 2 (Ga40Si6N48)", "r²SCAN+rVV10": 0.82, "r²SCAN": 0.75, "PBEsol": 0.8, "LDA": 0.87, "HSE06": 0.79}, {"member": "n = 3 (Ga36Si9N48)", "r²SCAN+rVV10": 0.83, "r²SCAN": 0.76, "PBEsol": 0.8, "LDA": 0.86, "HSE06": 0.79}], "agreement": {"margin": 0.015, "all methods": {"on_each_member's_sign": {"agree": 4, "disagree": 0}, "on_each_pair's_order": {"agree": 3, "disagree": 0, "too_close_to_tell": 3}}, "r²SCAN against r²SCAN+rVV10": {"on_each_member's_sign": {"agree": 4, "disagree": 0}, "on_each_pair's_order": {"agree": 3, "disagree": 0, "too_close_to_tell": 3}, "mean_difference": -0.065, "mean_absolute_difference_as_percent_of_the_mean_size": 8.0, "mean_absolute_difference_in_changes_between_members_as_percent_of_their_mean_size": 30.8}, "PBEsol against r²SCAN+rVV10": {"on_each_member's_sign": {"agree": 4, "disagree": 0}, "on_each_pair's_order": {"agree": 4, "disagree": 0, "too_close_to_tell": 2}, "mean_difference": -0.03, "mean_absolute_difference_as_percent_of_the_mean_size": 3.7, "mean_absolute_difference_in_changes_between_members_as_percent_of_their_mean_size": 46.2}, "LDA against r²SCAN+rVV10": {"on_each_member's_sign": {"agree": 4, "disagree": 0}, "on_each_pair's_order": {"agree": 4, "disagree": 0, "too_close_to_tell": 2}, "mean_difference": 0.0325, "mean_absolute_difference_as_percent_of_the_mean_size": 4.0, "mean_absolute_difference_in_changes_between_members_as_percent_of_their_mean_size": 69.2}, "HSE06 against r²SCAN+rVV10": {"on_each_member's_sign": {"agree": 4, "disagree": 0}, "on_each_pair's_order": {"agree": 3, "disagree": 0, "too_close_to_tell": 3}, "mean_difference": -0.0275, "mean_absolute_difference_as_percent_of_the_mean_size": 3.4, "mean_absolute_difference_in_changes_between_members_as_percent_of_their_mean_size": 53.8}}}, {"quantity": "the wurtzite phase's d33 with its plane clamped, in pm/V", "methods_and_checks": ["DFT, for one domain at 0 K, from structures that the learned potential PET-MAD proposed. Each functional has its own relaxations. This quantity wasn't checked against measurements in GaN."], "members": [{"member": "n = 0 (Ga48N48)", "r²SCAN+rVV10": 1.96, "r²SCAN": 1.82, "PBEsol": 1.96, "LDA": 1.98, "HSE06": 1.92}, {"member": "n = 1 (Ga44Si3N48)", "r²SCAN+rVV10": 2.06, "r²SCAN": 1.92, "PBEsol": 2.1, "LDA": 2.12, "HSE06": 2.01}, {"member": "n = 2 (Ga40Si6N48)", "r²SCAN+rVV10": 2.14, "r²SCAN": 1.99, "PBEsol": 2.22, "LDA": 2.25, "HSE06": 2.09}, {"member": "n = 3 (Ga36Si9N48)", "r²SCAN+rVV10": 2.2, "r²SCAN": 2.04, "PBEsol": 2.28, "LDA": 2.3, "HSE06": 2.12}], "agreement": {"margin": 0.05, "all methods": {"on_each_member's_sign": {"agree": 4, "disagree": 0}, "on_each_pair's_order": {"agree": 5, "disagree": 0, "too_close_to_tell": 1}}, "r²SCAN against r²SCAN+rVV10": {"on_each_member's_sign": {"agree": 4, "disagree": 0}, "on_each_pair's_order": {"agree": 5, "disagree": 0, "too_close_to_tell": 1}, "mean_difference": -0.148, "mean_absolute_difference_as_percent_of_the_mean_size": 7.1, "mean_absolute_difference_in_changes_between_members_as_percent_of_their_mean_size": 8.8}, "PBEsol against r²SCAN+rVV10": {"on_each_member's_sign": {"agree": 4, "disagree": 0}, "on_each_pair's_order": {"agree": 6, "disagree": 0}, "mean_difference": 0.05, "mean_absolute_difference_as_percent_of_the_mean_size": 2.4, "mean_absolute_difference_in_changes_between_members_as_percent_of_their_mean_size": 35.0}, "LDA against r²SCAN+rVV10": {"on_each_member's_sign": {"agree": 4, "disagree": 0}, "on_each_pair's_order": {"agree": 5, "disagree": 0, "too_close_to_tell": 1}, "mean_difference": 0.0725, "mean_absolute_difference_as_percent_of_the_mean_size": 3.5, "mean_absolute_difference_in_changes_between_members_as_percent_of_their_mean_size": 38.7}, "HSE06 against r²SCAN+rVV10": {"on_each_member's_sign": {"agree": 4, "disagree": 0}, "on_each_pair's_order": {"agree": 5, "disagree": 0, "too_close_to_tell": 1}, "mean_difference": -0.055, "mean_absolute_difference_as_percent_of_the_mean_size": 2.6, "mean_absolute_difference_in_changes_between_members_as_percent_of_their_mean_size": 15.0}}}, {"quantity": "the wurtzite phase's thickness coupling kt², in %", "methods_and_checks": ["DFT, for one domain at 0 K, from structures that the learned potential PET-MAD proposed. Each functional has its own relaxations. This quantity wasn't checked against measurements in GaN."], "members": [{"member": "n = 0 (Ga48N48)", "r²SCAN+rVV10": 1.6, "r²SCAN": 1.4, "PBEsol": 1.5, "LDA": 1.7, "HSE06": 1.6}, {"member": "n = 1 (Ga44Si3N48)", "r²SCAN+rVV10": 1.8, "r²SCAN": 1.5, "PBEsol": 1.6, "LDA": 1.8, "HSE06": 1.7}, {"member": "n = 2 (Ga40Si6N48)", "r²SCAN+rVV10": 1.8, "r²SCAN": 1.6, "PBEsol": 1.8, "LDA": 2.0, "HSE06": 1.8}, {"member": "n = 3 (Ga36Si9N48)", "r²SCAN+rVV10": 1.9, "r²SCAN": 1.6, "PBEsol": 1.8, "LDA": 2.1, "HSE06": 1.8}], "agreement": {"margin": 0.15, "all methods": {"on_each_member's_sign": {"agree": 4, "disagree": 0}, "on_each_pair's_order": {"agree": 2, "disagree": 0, "too_close_to_tell": 4}}, "r²SCAN against r²SCAN+rVV10": {"on_each_member's_sign": {"agree": 4, "disagree": 0}, "on_each_pair's_order": {"agree": 2, "disagree": 0, "too_close_to_tell": 4}, "mean_difference": -0.25, "mean_absolute_difference_as_percent_of_the_mean_size": 14.1, "mean_absolute_difference_in_changes_between_members_as_percent_of_their_mean_size": null}, "PBEsol against r²SCAN+rVV10": {"on_each_member's_sign": {"agree": 4, "disagree": 0}, "on_each_pair's_order": {"agree": 2, "disagree": 0, "too_close_to_tell": 4}, "mean_difference": -0.1, "mean_absolute_difference_as_percent_of_the_mean_size": 5.6, "mean_absolute_difference_in_changes_between_members_as_percent_of_their_mean_size": null}, "LDA against r²SCAN+rVV10": {"on_each_member's_sign": {"agree": 4, "disagree": 0}, "on_each_pair's_order": {"agree": 2, "disagree": 0, "too_close_to_tell": 4}, "mean_difference": 0.125, "mean_absolute_difference_as_percent_of_the_mean_size": 7.0, "mean_absolute_difference_in_changes_between_members_as_percent_of_their_mean_size": null}, "HSE06 against r²SCAN+rVV10": {"on_each_member's_sign": {"agree": 4, "disagree": 0}, "on_each_pair's_order": {"agree": 2, "disagree": 0, "too_close_to_tell": 4}, "mean_difference": -0.05, "mean_absolute_difference_as_percent_of_the_mean_size": 2.8, "mean_absolute_difference_in_changes_between_members_as_percent_of_their_mean_size": null}}}, {"quantity": "the wurtzite phase's C33, in GPa", "methods_and_checks": ["DFT, for one domain at 0 K, from structures that the learned potential PET-MAD proposed. Each functional has its own relaxations. Against measurements, the stiffness of stress-free cells in r²SCAN+rVV10 had errors of −2 to +5% (5 values) in GaN."], "members": [{"member": "n = 0 (Ga48N48)", "r²SCAN+rVV10": 404.0, "r²SCAN": 399.0, "PBEsol": 382.0, "LDA": 409.0, "HSE06": 401.0}, {"member": "n = 1 (Ga44Si3N48)", "r²SCAN+rVV10": 394.0, "r²SCAN": 390.0, "PBEsol": 372.0, "LDA": 397.0, "HSE06": 392.0}, {"member": "n = 2 (Ga40Si6N48)", "r²SCAN+rVV10": 384.0, "r²SCAN": 379.0, "PBEsol": 361.0, "LDA": 385.0, "HSE06": 381.0}, {"member": "n = 3 (Ga36Si9N48)", "r²SCAN+rVV10": 375.0, "r²SCAN": 372.0, "PBEsol": 352.0, "LDA": 375.0, "HSE06": 373.0}], "agreement": {"margin": 1.5, "all methods": {"on_each_member's_sign": {"agree": 4, "disagree": 0}, "on_each_pair's_order": {"agree": 6, "disagree": 0}}, "r²SCAN against r²SCAN+rVV10": {"on_each_member's_sign": {"agree": 4, "disagree": 0}, "on_each_pair's_order": {"agree": 6, "disagree": 0}, "mean_difference": -4.25, "mean_absolute_difference_as_percent_of_the_mean_size": 1.1, "mean_absolute_difference_in_changes_between_members_as_percent_of_their_mean_size": 7.2}, "PBEsol against r²SCAN+rVV10": {"on_each_member's_sign": {"agree": 4, "disagree": 0}, "on_each_pair's_order": {"agree": 6, "disagree": 0}, "mean_difference": -22.5, "mean_absolute_difference_as_percent_of_the_mean_size": 5.8, "mean_absolute_difference_in_changes_between_members_as_percent_of_their_mean_size": 4.1}, "LDA against r²SCAN+rVV10": {"on_each_member's_sign": {"agree": 4, "disagree": 0}, "on_each_pair's_order": {"agree": 6, "disagree": 0}, "mean_difference": 2.25, "mean_absolute_difference_as_percent_of_the_mean_size": 0.6, "mean_absolute_difference_in_changes_between_members_as_percent_of_their_mean_size": 17.5}, "HSE06 against r²SCAN+rVV10": {"on_each_member's_sign": {"agree": 4, "disagree": 0}, "on_each_pair's_order": {"agree": 6, "disagree": 0}, "mean_difference": -2.5, "mean_absolute_difference_as_percent_of_the_mean_size": 0.6, "mean_absolute_difference_in_changes_between_members_as_percent_of_their_mean_size": 4.1}}}]}